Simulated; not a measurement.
{"formula": "Rb2Y2NpSe6", "space_group": "C2/m", "property": "refractive index and optical absorption", "method": {"name": "r²SCAN+rVV10 by independent particles, moved to HSE06's gap, without excitons, local fields, phonons or spin–orbit coupling", "program": "dft", "known_error": "We have no test on magnets, and in our tests on 54 other crystals with direct gaps over 1.2 eV, it missed the refractive index measured below the gap by 3% on average."}, "notes": ["In a magnet one shift for all transitions is crude, and those within an ion's own shell, which colour many such crystals, are missing. With Np, spin–orbit coupling could lower the edge by anything from almost nothing to about 1.2 eV, and no value from this spectrum is corrected for that. If p, d or f levels of Np form a band edge, spin–orbit coupling mixes them, which can brighten a weak or forbidden transition, though not one that parity forbids, and can shrink the spread between polarisations. r²SCAN+rVV10 misplaces the f levels of Np, so the transitions from or to them are unreliable.", "Spin–orbit coupling, which is left out, splits a partly filled f shell, and may change the gap and this spectrum markedly.", "The onsets share the error of HSE06's gap. We have no test on such magnets, and in our tests on four magnetic dioxides of actinides HSE06 missed the measured gap by 0.3 eV on average.", "The remaining notes are on the crystal's structure and ground state.", "A partly filled 5f shell has several states in r²SCAN, and a calculation can end in one that is up to 0.1 eV per atom above the lowest, with another gap and another ranking of the magnetic orders.", "The ground state's moments on neptunium are the spins alone, without the orbital moments that spin–orbit coupling brings. The real moments on neptunium, and their order, may be quite different, or they may vanish.", "r²SCAN puts the filled 5f levels of neptunium too high and the empty ones too low, so the real gap may be much wider than r²SCAN's.", "With spin–orbit coupling a gap in r²SCAN+rVV10 is usually too narrow, so it needn't be nearer the real one than the gap without.", "r²SCAN+rVV10 can choose the wrong magnetic order, or give one to a crystal that really has none."], "caution": "The crystal's structure or ground state is in some doubt; see the notes after the results.", "values": {"refractive_index_at_long_wavelengths": 2.21, "electronic_permittivity": 4.9, "refractive_index_at_589_nm": 2.35, "refractive_index_at_589_nm_by_polarisation": {"perpendicular to the ab plane": 2.19, "at 8° from a": 2.43, "nearly perpendicular to the ac plane": 2.43}, "birefringence_at_long_wavelengths": 0.174, "birefringence_at_589_nm": 0.244, "abbe_number": null, "onset_of_direct_absorption_at_1_per_μm_eV": 2.76, "onset_above_band_gap_eV": 0.29, "onset_of_direct_absorption_at_10_per_μm_eV": 3.17, "direct_absorption_at_589_nm_per_μm": 0, "efficiency_of_an_ideal_solar_cell_0.5_μm_thick_by_direct_absorption_percent": 7.1}, "structure": {"cell": {"a": 7.185, "b": 12.439, "c": 8.402, "beta": 106.81}, "sites": [["Rb", "4g", 0, 0.1686, 0], ["Y", "4h", 0, 0.3334, 0.5], ["Np", "2c", 0, 0, 0.5], ["Se", "4i", 0.2638, 0, 0.306], ["Se", "8j", 0.2305, 0.1645, 0.6943]], "relaxed_in": "r²SCAN+rVV10", "starting_structure": "a calculated one from the Alexandria database"}, "ground_state": {"method": "r²SCAN+rVV10", "program": "dft", "energy_above_hull_meV_per_atom": 11, "magnetic_order": "antiferromagnetic"}, "notes_on_the_results": {"notes": ["Every transition is moved up by 1.09 eV, which makes the least direct gap 2.56 eV, as in HSE06. The band gap in HSE06 is 2.47 eV, and without phonons nothing is absorbed between the two.", "The transition across r²SCAN+rVV10's least direct gap is forbidden or nearly so: its Kane energy 2|p|²/m is under 0.01 eV. The first transition at that point whose mean Kane energy is 1 eV or more lies 1.02 eV higher.", "Some polarisation reaches 1 per μm at 2.67 eV, and at 2.97 eV all of them do, a spread of 0.30 eV. The first polarisation lies at 30° from a and the last at 27° from c, 87° apart. In between, the strongest absorption falls back to 1.6 per μm, at 2.90 eV.", "Up to 10 eV, the mean ε₂, smoothed by 0.1 eV, has peaks of 5.9 at 4.9 eV, 4.3 at 6.3 eV and 6.7 at 7.7 eV.", "The mean index rises by 0.1427 from 656 to 486 nm, for an Abbe number of 9.5, which doesn't count, since the crystal absorbs at or near those wavelengths.", "Sunlight (AM1.5G) offers 6.6 mA/cm² above the band gap of 2.47 eV, of which a film 500 nm thick on a mirror, with no reflection at its front, absorbs 3.6 by direct transitions. With only the radiative loss of a perfect absorber with that gap, a film's efficiency would be 7.1%.", "The remaining notes are on the crystal's structure and ground state.", "The spins lie 7.2 Å or more apart and hardly couple, so they would be paramagnetic at all but the lowest temperatures.", "The ground state's band edges weren't searched for again with spin–orbit coupling, so its gap with that may be too wide."]}, "run_times": {"this_property": ["HSE06 single point with band energies, 2 runs (22 atoms, 12 k-points, bands at 6 k-points, spin-polarised): 9.6 to 18 min each on 32 vCPUs.", "PBEsol+U single point, 2 runs (22 atoms, 4 k-points, spin-polarised): 47 s to 4.9 min each on 4 vCPUs (Intel Xeon).", "PBEsol+U search for the lowest filling of the orbitals (22 atoms, 4 k-points, spin-polarised, light settings): 3.7 min on 4 vCPUs (Intel Xeon).", "r²SCAN+rVV10 single point with independent-particle optics, 2 runs (22 atoms, 64 k-points, spin-polarised): 6.1 min (1 k-point for the optics, 80 empty bands) and 90 min (168 empty bands, k·p interpolation between the k-points) on 16 vCPUs (Intel Xeon).", "Together these used 41 vCPU-hours."]}}